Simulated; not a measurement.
{"formula": "Cu2InGaS4", "space_group": "I-4", "property": "Pockels effect", "method": {"name": "r²SCAN perturbation theory for χ⁽²⁾, the Raman tensors, the Born charges and the vibrations at Γ, in a clamped cell at 0 K and at low optical frequency", "program": "The DFT code, with our own scripts for combining those by Veithen, Gonze and Ghosez's formula", "known_error": "In our tests on three crystals whose gaps in r²SCAN are under 1.5 eV, CdSe's r was 0.9 times the measured one, GaAs's 1.4 times, and CuCl's had the wrong sign."}, "notes": ["r is in Voigt's notation, with x, y and z along a, b and c. Symmetry gives the entries that aren't listed, and all change sign in the inverted crystal.", "Each largest value is over all polarisations of the light and directions of the field. The field's sense, which isn't given, is the one that makes r positive, and its parts' signs follow that.", "A field E changes the refractive index n by −n³rE/2.", "Copper's filled 3d levels lie too high in r²SCAN, which often makes the gap far too narrow, so the electrons' response may be several times too large.", "The remaining notes are on the crystal's structure and ground state.", "r²SCAN puts Cu's and Ag's filled d levels too high, so such a compound's gap is typically 0.6 to 1.1 eV too narrow, and can close."], "structure": {"cell": {"a": 5.416, "c": 10.839}, "sites": [["Cu", "2a", 0, 0, 0], ["Cu", "2c", 0, 0.5, 0.25], ["In", "2b", 0, 0, 0.5], ["Ga", "2d", 0, 0.5, 0.75], ["S", "8g", 0.2342, 0.2363, 0.8685]], "relaxed_in": "r²SCAN", "starting_structure": "a calculated one from the Open Quantum Materials Database"}, "values": {"largest_r_pm_per_V": 2.46, "largest_n3r_pm_per_V": 54.4, "largest_n3r_over_the_permittivity_along_the_field_pm_per_V": 5.19, "of_the_largest_r": {"light_polarised": "at θ = 54° from z and φ = 26° from x", "field": "at θ = 57° from z and φ = 26° from x", "electrons_part_pm_per_V": 1.52, "ions_part_pm_per_V": 0.94, "clamped_permittivity_along_the_field": 10.5, "vibrations_that_give_most": [{"frequency_cm-1": 254, "part_pm_per_V": 0.73, "kinetic_energy": "78% on S and 13% on Cu"}, {"frequency_cm-1": 242, "part_pm_per_V": 0.57, "kinetic_energy": "75% on S and 17% on Cu"}]}, "r_pm_per_V": {"r41": 1.7, "r63": 1.64, "r51": 1.33, "r13": 1.24}, "electrons_parts_pm_per_V": {"r41": 0.58, "r63": 0.57, "r51": 1.41, "r13": 1.39}, "ions_parts_pm_per_V": {"r41": 1.12, "r63": 1.07, "r51": -0.08, "r13": -0.15}, "refractive_indices_for_light_polarised": {"across c": 2.814, "along c": 2.799}}, "ground_state": {"method": "r²SCAN", "program": "dft", "energy_above_hull_meV_per_atom": 4, "magnetic_order": "none"}, "notes_on_the_results": {"notes": ["The electrons' response keeps r²SCAN's own gap, which is about 0.8 eV on its k-mesh, though a mesh can miss the band edges. The cell is clamped, as above its acoustic resonances, so the part that a piezoelectric strain adds is left out.", "The product n³r is largest for about the same light and field as r.", "The ratio of n³r to the clamped permittivity along the field is largest for about the same light and field as r."]}, "run_times": {"this_property": ["r²SCAN DFPT Raman tensors and χ⁽²⁾ with their ground state (8 atoms, 5×5×5 k-mesh, 10×10×10 k-mesh for the density and further k-points of its own for the field's response): 9.2 min on 16 vCPUs (AMD EPYC).", "r²SCAN DFPT Γ-point phonons, permittivity and Born charges with their ground state (8 atoms, 245 k-points, 245-point k-mesh for the density and further k-points of its own for the field's response): 67 s on 16 vCPUs (AMD EPYC).", "Together these used 2.8 vCPU-hours."]}}